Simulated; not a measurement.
{"formula": "Cu3OF5", "space_group": "P2_1", "property": "electric field gradients and quadrupole couplings", "method": {"name": "r²SCAN", "program": "dft", "known_error": "In our tests on 74 crystals, none a known magnet or with a U, 83 quadrupole couplings lay typically 10% from the measured ones, but small ones can be far off, and in four salts with nearly degenerate d orbitals Fe's Mössbauer splittings were mostly 1.6 to 3 times too large."}, "notes": ["The gradients are for atoms at rest. Vzz is the tensor's principal value of largest size. A coupling is the size of eQVzz/h, for the isotope's tabulated quadrupole moment Q (Stone, IAEA, INDC(NDS)-0833, 2021). A site's number counts its element's sites in the structure's order.", "The gradients are those of the magnetic state, whose order, uneven filling of the orbitals or slight distortion can give a site a gradient or an asymmetry that the structure's symmetry forbids. Where it makes a site's atoms differ, the largest is given. An NQR line leaves out the hyperfine field of that order, which would split it.", "The remaining notes are on the crystal's structure and ground state.", "Without a U, r²SCAN can turn an insulating oxide or halide with moments into a metal.", "r²SCAN can give a metal moments that are too large, or that the real one lacks, and can choose the wrong order."], "caution": "Some of these results are doubtful; see the notes after them.", "structure": {"cell": {"a": 5.408, "b": 4.54, "c": 7.877, "beta": 87.54}, "sites": [["Cu", "2a", 0.0677, 0.0079, 0.1706], ["Cu", "2a", 0.2493, 0.5, 0.5156], ["Cu", "2a", 0.416, 0.0393, 0.8288], ["O", "2a", 0.2212, 0.3274, 0.7372], ["F", "2a", 0.0444, 0.218, 0.4045], ["F", "2a", 0.1238, 0.8227, 0.9331], ["F", "2a", 0.277, 0.715, 0.2779], ["F", "2a", 0.372, 0.23, 0.0871], ["F", "2a", 0.4621, 0.8136, 0.5868]], "relaxed_in": "r²SCAN", "starting_structure": "a calculated one from the Materials Project"}, "values": {"sites": {"Cu1": {"Vzz_1e21_V_per_m2": -8.76, "asymmetry": 0.29, "Vzz_axis": "at 87° to its shortest bond (to O)", "isotope": "63Cu", "quadrupole_coupling_size_MHz": 46.6, "highest_NQR_line_MHz": 23.6}, "Cu2": {"Vzz_1e21_V_per_m2": -3.27, "asymmetry": 0.56, "Vzz_axis": "towards a neighbouring F", "isotope": "63Cu", "quadrupole_coupling_size_MHz": 17.4, "highest_NQR_line_MHz": 9.13}, "Cu3": {"Vzz_1e21_V_per_m2": 18.1, "asymmetry": 0.96, "Vzz_axis": "along its bonds to F and O", "isotope": "63Cu", "quadrupole_coupling_size_MHz": 96.2, "highest_NQR_line_MHz": 55.0}, "O": {"Vzz_1e21_V_per_m2": -16.3, "asymmetry": 0.34, "isotope": "17O", "quadrupole_coupling_size_MHz": 10.1, "highest_NQR_line_MHz": 2.96}, "F1": {"Vzz_1e21_V_per_m2": -12.0, "asymmetry": 0.73}, "F2": {"Vzz_1e21_V_per_m2": -11.2, "asymmetry": 0.53}, "F3": {"Vzz_1e21_V_per_m2": -11.5, "asymmetry": 0.51}, "F4": {"Vzz_1e21_V_per_m2": 10.9, "asymmetry": 0.89}, "F5": {"Vzz_1e21_V_per_m2": -11.1, "asymmetry": 0.95}}}, "ground_state": {"method": "r²SCAN", "program": "dft", "energy_above_hull_meV_per_atom": 77, "magnetic_order": "ferrimagnetic", "kind_of_order_is_decided_in_this_method": false}, "notes_on_the_results": {"notes": ["By Löwdin's projections, Cu1's d orbitals hold 9.09 electrons, and dxy + dx²−y² − (dxz + dyz)/2 − dz² is −0.33, with z along the axis of Vzz; Cu2's d orbitals hold 9.03 electrons, and dxy + dx²−y² − (dxz + dyz)/2 − dz² is −0.04, with z along the axis of Vzz; Cu3's d orbitals hold 9.18 electrons, and dxy + dx²−y² − (dxz + dyz)/2 − dz² is +0.60, with z along the axis of Vzz. These counts move charge from anions to cations, so they compare only between sites with like neighbours, and to about 0.03 electron. A positive imbalance makes Vzz more positive, but uneven p orbitals, which aren't counted, often outweigh it.", "At O, F1, F2, F3, F4 and F5, a coarser mesh of k-points may change the gradient by up to a quarter, or by 0.04 × 10²¹ V/m² where it is small.", "Where the asymmetry is near 1, Vzz's sign and axis say little.", "The remaining notes are on the crystal's structure and ground state.", "Another structure of this formula, one from the Materials Project in space group P-1, lies 6 meV per atom below the crystal.", "The magnetic order is undecided, since the lowest states are too close to rank with confidence.", "The gap depends on the order: in r²SCAN and on the same k-points, another state, with opposed spins and no net moment, has a gap of 0.21 eV."]}, "run_times": {"this_property": ["r²SCAN single point with electric field gradients, 2 runs (18 atoms, spin-polarised): 4.0 min (448 k-points) and 5.5 min (972 k-points) on 16 vCPUs (Intel Xeon).", "r²SCAN single point (18 atoms, 512 k-points, spin-polarised): 82 s on 16 vCPUs (AMD EPYC).", "Together these used 2.9 vCPU-hours."]}}